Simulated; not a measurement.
{"formula": "ScCo4Ga8", "space_group": "I4/mmm", "property": "altermagnetism and spin splitting", "method": {"name": "r²SCAN", "program": "dft", "known_error": "Its classing of a given order agreed with a second analysis for all 137 antiferromagnets in our tests, so it is as sure as the calculated order and structure."}, "notes": ["The remaining notes are on the crystal's structure and ground state.", "r²SCAN puts the magnetic metals Cr, Fe and Co too low in energy beside many of their compounds, so one that has been made can seem unstable, most of all where that element is among its competing phases."], "caution": "Some of these results are doubtful; see the notes after them.", "values": {"is_altermagnet": false, "largest_spin_moment_within_a_sphere_μB": 0.75, "best_other_order_less_best_altermagnet_meV_per_magnetic_atom": -4.0}, "structure": {"cell": {"a": 8.339, "c": 5.127}, "sites": [["Sc", "2a", 0, 0, 0], ["Co", "8f", 0.25, 0.25, 0.25], ["Ga", "8i", 0.3344, 0, 0], ["Ga", "8j", 0.2756, 0.5, 0]], "relaxed_in": "r²SCAN", "starting_structure": "a calculated one from the Alexandria database"}, "ground_state": {"method": "r²SCAN", "program": "dft", "energy_above_hull_meV_per_atom": 56, "magnetic_order": "antiferromagnetic"}, "notes_on_the_results": {"notes": ["In the calculated order, spins are opposed in all of the Co–Co pairs at 2.56 Å. The real crystal's pattern can be another.", "It isn't an altermagnet, since a translation takes one spin's atoms to the other's, which makes the two spins' bands the same at every k-point. Of the orders that were searched, the best altermagnet lies within 4 meV per Co of it, which is too close to rank. That compares the best order of each sort on the structure and k-points of the search's rougher runs, and so leaves out what each gains by relaxing.", "The remaining notes are on the crystal's structure and ground state.", "DFT often gives a metal weak moments that the real one lacks, so this one's may not be real."]}}